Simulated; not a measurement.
{"formula": "BaCaAl4O8", "space_group": "Imm2", "property": "Seebeck coefficient against doping and temperature", "of": {"carriers": "holes"}, "method": {"name": "Boltzmann equation at a constant relaxation time, on HSE06's bands with spin–orbit coupling, as our own script fitted them to its levels and r²SCAN's", "program": "The DFT code and BoltzTraP2 26.3.1", "known_error": "In our only tests with gaps over 1 eV in r²SCAN, on three oxides and TiCoSb, whose gaps reach 2.2 eV, it fell short of all 14 measured coefficients, typically by a third."}, "notes": ["BoltzTraP2 interpolated the bands from 105 k-points that symmetry leaves distinct, and misses further points near the edges by about 1 meV.", "Each mass is that of one parabolic band with as many holes and the same conductivity or Seebeck coefficient.", "While one sign of carrier conducts, the coefficient depends on how the relaxation time changes with energy, and not on its length. The second set of values has scattering in proportion to the density of states, which in doped crystals missed measurements by more, nearly always falling short, and sometimes had the wrong sign.", "Doping only moves the Fermi level in the static crystal's bands, which is crude at 10²¹ per cm³. Phonon drag and polarons are left out, and whether the crystal can be so doped or so heated isn't calculated.", "The remaining notes are on the crystal's structure and ground state.", "The gap in r²SCAN is typically 20 to 30% too narrow, by our tests."], "caution": "Some of these results are doubtful; see the notes after them.", "structure": {"cell": {"a": 8.147, "b": 9.03, "c": 5}, "sites": [["Ba", "2a", 0, 0, 0], ["Ca", "2b", 0, 0.5, 0.4321], ["Al", "8e", 0.2047, 0.333, 0.9572], ["O", "4c", 0.2046, 0, 0.5592], ["O", "4d", 0, 0.3304, 0.0639], ["O", "8e", 0.2077, 0.3253, 0.6048]], "relaxed_in": "r²SCAN", "starting_structure": "a calculated one, made by putting other elements into a structure from the Materials Project or the Crystallography Open Database and relaxing it with the learned potential PET-OMat"}, "values": {"net_doping_per_cm3": [1e+18, 1e+19, 1e+20, 1e+21], "seebeck_coefficient_microvolt_per_K": {"300 K": [753, 554, 356, 154], "600 K": [810, 612, 414, 217], "900 K": [851, 653, 454, 257]}, "seebeck_coefficient_with_scattering_by_density_of_states_microvolt_per_K": {"300 K": [762, 564, 366, 165], "600 K": [795, 596, 398, 195], "900 K": [826, 627, 429, 229]}, "seebeck_coefficient_by_axis_microvolt_per_K": {"a": {"300 K": [745, 547, 351, 191], "600 K": [949, 751, 553, 361], "900 K": [950, 751, 552, 351]}, "b": {"300 K": [714, 516, 318, 133], "600 K": [885, 687, 490, 310], "900 K": [940, 742, 544, 348]}, "c": {"300 K": [754, 556, 357, 153], "600 K": [793, 594, 395, 194], "900 K": [824, 625, 427, 228]}}, "conductivity_over_relaxation_time_1e18_per_ohm_m_s": {"300 K": [0.0051, 0.051, 0.51, 4.7], "600 K": [0.0039, 0.039, 0.39, 3.7], "900 K": [0.0031, 0.031, 0.3, 2.9]}, "conductivity_over_relaxation_time_by_axis_1e18_per_ohm_m_s": {"a": {"300 K": [0.00071, 0.0071, 0.069, 0.54], "600 K": [0.0011, 0.011, 0.11, 1.2], "900 K": [0.0015, 0.015, 0.15, 1.6]}, "b": {"300 K": [0.0005, 0.005, 0.048, 0.36], "600 K": [0.00043, 0.0043, 0.043, 0.43], "900 K": [0.00051, 0.0051, 0.051, 0.52]}, "c": {"300 K": [0.014, 0.14, 1.4, 13], "600 K": [0.01, 0.1, 1.0, 9.4], "900 K": [0.0072, 0.072, 0.71, 6.6]}}, "fermi_level_below_the_valence_band_top_eV": {"300 K": [-0.18, -0.12, -0.06, 0.01], "600 K": [-0.4, -0.28, -0.16, -0.03], "900 K": [-0.64, -0.46, -0.28, -0.09]}, "conductivity_mass_in_electron_masses": {"300 K": [5.5, 5.5, 5.6, 6.0], "600 K": [7.2, 7.2, 7.2, 7.7], "900 K": [9.2, 9.2, 9.3, 9.7]}, "seebeck_mass_in_electron_masses": {"300 K": [7.4, 7.4, 7.3, 6.3], "600 K": [5.8, 5.8, 5.8, 5.5], "900 K": [5.3, 5.3, 5.3, 5.2]}, "highest_power_factor_over_relaxation_time_1e10_W_per_m_K2_s": {"300 K": 12, "600 K": 17, "900 K": 19}, "doping_at_that_power_factor_per_cm3": {"300 K": 7e+20, "600 K": 1e+21, "900 K": 1e+21}, "seebeck_coefficient_at_that_power_factor_microvolt_per_K": {"300 K": 188, "600 K": 217, "900 K": 257}, "gap_of_these_bands_eV": 6.34}, "ground_state": {"method": "r²SCAN", "program": "dft", "energy_above_hull_meV_per_atom": 0, "magnetic_order": "none"}, "notes_on_the_results": {"notes": ["The holes are so heavy that they may hop rather than move in bands, which the calculation assumes.", "The bands are r²SCAN's, corrected by a fit to HSE06's own levels at 46 k-points. Near the edges the fit misses a point that is left out of it by about 1 meV, on average.", "The bands have a gap of 6.34 eV, against a gap of 5.35 eV in r²SCAN with spin–orbit coupling.", "Within 0.3 eV of their top, the valence bands have maxima at the zone-boundary point k = (0, 0.5, 0.5) (2 valleys), at the zone-boundary point k = (0.5, 0.5, 0.5) (2 valleys, 0.14 eV lower), at the zone-boundary point k = (0.5, 0.5, 0.5) (one valley, 0.21 eV lower) and at the zone-boundary point k = (0, 1, 0) (one valley, 0.23 eV lower). Here k is in the reciprocal axes of the conventional cell. Valleys with a barrier of under 15 meV between them count as one.", "The values without an axis are for grains of all orientations side by side. It can conduct under 5% as well along a and along b as it does at best, so the coefficient there is of little use.", "The highest power factor is sought among the dopings of 10¹⁷ to 10²¹ per cm³ that give the coefficient the carriers' own sign, and leave the Fermi level within 0.5 eV of the gap. At 600 and 900 K it is still rising at one of those limits."]}, "run_times": {"this_property": ["r²SCAN+SOC single point with band energies, 4 runs (14 atoms, 45 k-points): from 8 s (bands at 12 k-points) to 37 s (bands at 67 k-points) on 16 vCPUs (Intel Xeon), summing to 90 s.", "Gaussian-process model of a hybrid's correction to the bands, 3 runs: 2 s each on 4 vCPUs (AMD EPYC), summing to 6 s.", "HSE06+SOC single point with band energies, 2 runs (14 atoms, 32 k-points, light settings): 1.9 min (bands at 15 k-points) and 3.8 min (bands at 19 k-points) on 16 vCPUs (Intel Xeon).", "BoltzTraP2, band interpolation and Boltzmann transport (14 atoms, 22 bands, 105 irreducible k-points): 8 s on 4 vCPUs (AMD EPYC).", "BoltzTraP2, band interpolation and search for valleys (14 atoms, 22 bands, 105 irreducible k-points): 4 s on 4 vCPUs (AMD EPYC).", "Together these used 1.9 vCPU-hours."]}}